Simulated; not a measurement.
{"formula": "La2Te5", "space_group": "Cmcm", "property": "Bader charges", "method": {"name": "r²SCAN+rVV10, with Bader's analysis of the density", "program": "our DFT code", "known_error": "In our tests on over 100 crystals, our DFT code's and VASP's mean charges of an element differed by 0.01 e in the median, and by about 0.3 e at most, in perchlorates, where our DFT code's match a calculation with all the electrons."}, "notes": ["Sites are numbered by element in the order of the structure's list, and are given only where an element's atoms differ by 0.05 e or more.", "A Bader charge is not an oxidation state: in a salt it's usually smaller, and in an alloy it also counts how the atoms share the space.", "Our own script averages the atoms' charges, and gives any maximum of the density on a bond between two like atoms of a non-metal or metalloid to those atoms.", "Electrons between the atoms, as in an electride, count as an atom's unless the density has a maximum there.", "The values leave out spin–orbit coupling."], "structure": {"cell": {"a": 4.455, "b": 45.091, "c": 4.476}, "sites": [["La", "4c", 0, 0.0979, 0.25], ["La", "4c", 0, 0.3081, 0.25], ["Te", "4c", 0, 0.1734, 0.25], ["Te", "4c", 0, 0.3809, 0.25], ["Te", "4c", 0, 0.5413, 0.25], ["Te", "4c", 0, 0.7501, 0.25], ["Te", "4c", 0, 0.9588, 0.25]], "relaxed_in": "r²SCAN+rVV10", "starting_structure": "a calculated one from the Materials Project"}, "values": {"mean_charges_e": {"La": 1.69, "Te": -0.67}, "charges_of_unlike_sites_e": {"Te1": -1.13, "Te2": -1.14, "Te3": -0.31, "Te4": -0.5, "Te5": -0.3}, "mean_basin_volumes_Å3": {"La": 22.4, "Te": 36.0}}, "ground_state": {"method": "r²SCAN+rVV10", "program": "our DFT code", "energy_above_hull_meV_per_atom": 0, "magnetic_order": "none"}, "run_times": {"this_property": ["Our DFT code, r²SCAN+rVV10 single point with Bader charges (14 atoms, 216 k-points): 73 s on 16 vCPUs (AMD EPYC)."]}}